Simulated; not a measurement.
{"formula": "CuMn3O8", "space_group": "R-3m", "property": "magnetic ordering temperature, exchange couplings and magnons", "method": {"name": "r²SCAN linear response, with a classical Monte Carlo", "program": "The DFT code and UppASD 6.0.2"}, "notes": ["These values belong to the calculated collinear order, which may well not be the real one, and another order would have others.", "The spins are turned slightly, with all the electrons free to relax, and the energy is mapped on E = −Σ J e·e over pairs of unit vectors, so a positive J favours parallel spins.", "The response leaves out the U with which the crystal was relaxed.", "The model leaves out anisotropy, which can hold a collinear order against a small gain.", "The Curie–Weiss temperature is much rougher than an ordering temperature, and can have the wrong sign where couplings compete.", "A coupling's neighbours are the number of such pairs that an atom of its first site has, on average.", "The remaining notes are on the crystal's structure and ground state.", "r²SCAN+U+rVV10 can choose the wrong magnetic order, or give one to a crystal that really has none."], "caution": "Some of these results are doubtful; see the notes after them.", "structure": {"cell": {"a": 5.73, "c": 13.105}, "sites": [["Cu", "3a", 0, 0, 0], ["Mn", "9e", 0.5, 0, 0], ["O", "6c", 0, 0, 0.2608], ["O", "18h", 0.1642, 0.8358, 0.5941]], "relaxed_in": "r²SCAN+U+rVV10 (U = 3 eV on Cu and 1.7 eV on Mn)", "starting_structure": "a calculated one from the Alexandria database"}, "values": {"curie_temperature_K": null, "mean_field_temperature_K": null, "curie_weiss_temperature_K": -26, "model_keeps_the_order": false, "magnon_bandwidth_meV": null, "mean_spins_with_what_they_induce_μB": {"Mn": 2.65}, "chief_couplings": [{"pair": "Mn–Mn", "distance_Å": 2.86, "neighbours": 4, "J_meV": -4.47}, {"pair": "Mn–Mn", "distance_Å": 4.67, "neighbours": 4, "J_meV": 0.99}, {"pair": "Mn–Mn", "distance_Å": 4.96, "neighbours": 4, "J_meV": 2.07}, {"pair": "Mn–Mn", "distance_Å": 5.48, "neighbours": 4, "J_meV": -1.0}, {"pair": "Mn–Mn", "distance_Å": 5.48, "neighbours": 2, "J_meV": -0.58}, {"pair": "Mn–Mn", "distance_Å": 5.73, "neighbours": 2, "J_meV": 0.4}, {"pair": "Mn–Mn", "distance_Å": 5.73, "neighbours": 4, "J_meV": -0.29}, {"pair": "Mn–Mn", "distance_Å": 7.58, "neighbours": 8, "J_meV": 0.41}, {"pair": "Mn–Mn", "distance_Å": 9.78, "neighbours": 4, "J_meV": 0.42}, {"pair": "Mn–Mn", "distance_Å": 9.78, "neighbours": 16, "J_meV": -0.02}]}, "ground_state": {"method": "r²SCAN+U+rVV10", "program": "dft", "energy_above_hull_meV_per_atom": 187, "magnetic_order": "ferrimagnetic", "kind_of_order_is_decided_in_this_method": false}, "notes_on_the_results": {"notes": ["An oxide or a halide without a gap is often a false metal, whose couplings can be far from the real crystal's.", "In this calculation it is a metal. The moment on Cu (0.42 μB) counts as induced, and not as a spin. Induced moments are by Hirshfeld's partitioning.", "All of one atom's couplings add up to: Mn −6.70 meV. The model fades them out between 12 and 24 Å, and each sum is of the faded ones, though the chief couplings are given whole.", "Cooled in UppASD, the model ends in a spiral or canted state, 12 meV per spin below this order. In that state the Mn–Mn pairs at 2.86 Å that are parallel in this order have a mean cosine of −0.49, and the Mn–Mn pairs at 5.48 Å that are parallel in this order have a mean cosine of −0.37.", "In a classical Monte Carlo (UppASD) the cooled state orders at 32 K, against 72 K in mean field. Since that state isn't the collinear order that was calculated, neither of its temperatures is given as a value. Couplings from small turns may not hold so far from the calculated order, so they suggest only that turning some spins would lower it.", "The response is on a k-mesh of 729 points, with a smearing of 0.1 eV.", "A metal's distant couplings converge slowly. In our test on 142 metals of up to 16 atoms, by the force theorem, a k-mesh 1.5 times as fine, with the couplings faded out by 36 Å, changed the mean-field temperature by a median 1%. It changed those stiffnesses and magnon speeds that we would give as values by a median 3%, and one in ten by over 14%, and it reversed the order's stability against small turns in 9 of the metals.", "The remaining notes are on the crystal's structure and ground state.", "The magnetic order is undecided, since the lowest states are too close to rank with confidence.", "The Cu ions lie on a symmetry axis and, by a rough count from the net moment, may have their d level partly filled, and no run started from a Jahn–Teller distortion that alternates from ion to ion. So r²SCAN+U+rVV10 could have missed a gap that needs such a distortion, or an order of the orbitals or charges.", "The crystal comes out as a metal with its U, which suits insulators: a U favours moments, and an order of charges or orbitals that would open a gap can be missed."]}, "run_times": {"this_property": ["r²SCAN single point (12 atoms, 5×5×5 k-mesh, spin-polarised, light settings): 12 s on 4 vCPUs (AMD EPYC).", "r²SCAN single point with exchange couplings (12 atoms, 9×9×9 k-mesh, spin-polarised): 19 min on 8 vCPUs (Intel Xeon).", "UppASD, classical Heisenberg Monte Carlo temperature scan with the model's ground state (3 spins and 2,121 couplings per cell, supercells of some thousands of spins): 3.9 min on 2 vCPUs (AMD EPYC).", "Together these used 2.7 vCPU-hours."]}}